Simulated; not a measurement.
{"series": "the step X–H → bare X + H in a nearby bond, in a cell of charge +1 (X is the site's own atom), at the dangling bonds in a stack of SiO₂ on relaxed Si₀.₂₅Ge₀.₇₅(001)", "what_changes": "the site", "about": "These values are gathered from the members' own records, and the series may have further members that aren't given here. A pair of members is compared in the methods that have both. The methods disagree on it if two put it in opposite orders, each by more than any stated margin, and it's otherwise too close to tell if one is within that margin. Signs are counted likewise. A percentage is null where the mean size is within the margin. Agreement between methods doesn't show that they're right.", "quantities": [{"quantity": "the reverse barrier, in eV", "methods_and_checks": ["Plane-wave PAW DFT, with waves that fade out about a cutoff of 510 eV and end at 561, the one k-point (¼, ¼, ¼) and 0.01 eV of Gaussian smearing. A learned potential proposed each route, and r²SCAN and HSE06 each relaxed its ends and its elastic band, unless a member's note says otherwise. The other hybrids are single points on HSE06's path, and the other functionals on r²SCAN's. Each member has its own lowest route, so the partner atoms can differ, as well as what the series changes. A route has a start and an end. Each is this route's own local minimum, with the reactants or the products side by side, and their lowest form can lie well under it. Against 10 measured activation energies of H₂'s reaction with dangling bonds and of the H's loss, with zero-point terms, HSE06 was 0.35 eV off on average (16% of their size). That missed our marks, but beat predicting no change between like cases. The others' mean misses were: HISS 0.36 eV (17%), r²SCAN 0.39 eV (18%). At the Si and Ge of a channel, its barriers counted from H₂ in the gas were on average 0.33 eV too low (21%), and its energies to free an H atom 0.48 eV too high (18%). Some of the measured barriers count from H₂ dissolved in the oxide, which could move that first error by 0.1 eV (6%) either way. Those are all in Si, SiGe, SiC or SiO₂, and no other material's, passivant's or step's energy was checked. For SiO₂ on relaxed Si₀.₂₅Ge₀.₇₅(001), the HSE06 barrier for electrons from Si₀.₂₅Ge₀.₇₅ into amorphous SiO₂, as a mean over its interfaces, is 0.81 eV (26%) under one laboratory's measurement. On SiO₂ on relaxed Si₀.₂₅Ge₀.₇₅(001): The alloy's order has two planes of pure Ge and two of half Ge in turn, which a trend with depth will follow."], "members": [{"member": "a dangling bond on Ge, backed by two Ge and one Si, at H109, 0.5 Å into the Si₀.₂₅Ge₀.₇₅ from interface 2, relaxed Si₀.₂₅Ge₀.₇₅(001) under SiO₂", "note": "In r²SCAN the path passes a well of at least 0.29 eV, so it is more than one step, and only one of its tops was climbed. The hybrids' values are single points on r²SCAN's path. In HSE06, HISS and r²SCAN throughout the step a carrier stays in the stack's own bands, or on atoms further from the site, so the reacting atoms have another charge than the cell's, and the energies have no correction.", "HSE06": 0.69, "HISS": 0.79, "r²SCAN": 0.69}, {"member": "a dangling bond on Ge, backed by two Ge and one Si, at H112, 0.5 Å into the Si₀.₂₅Ge₀.₇₅ from interface 2, relaxed Si₀.₂₅Ge₀.₇₅(001) under SiO₂", "note": "In r²SCAN another route's end, with the products placed otherwise, lies 0.10 eV under this one's, so the barrier from there is that much higher.", "HSE06": 0.68, "HISS": 0.78, "r²SCAN": 0.67}, {"member": "a dangling bond on Ge, backed by two Si and one Ge, at H107, 1.4 Å into the Si₀.₂₅Ge₀.₇₅ from interface 1, relaxed Si₀.₂₅Ge₀.₇₅(001) under SiO₂", "HSE06": 0.55, "HISS": 0.71, "r²SCAN": 0.53}], "agreement": {"margin": 0.05, "all methods": {"on_each_member's_sign": {"agree": 3, "disagree": 0}, "on_each_pair's_order": {"agree": 2, "disagree": 0, "too_close_to_tell": 1}}, "HISS against HSE06": {"on_each_member's_sign": {"agree": 3, "disagree": 0}, "on_each_pair's_order": {"agree": 2, "disagree": 0, "too_close_to_tell": 1}, "mean_difference": 0.12, "mean_absolute_difference_as_percent_of_the_mean_size": 18.8, "mean_absolute_difference_in_changes_between_members_as_percent_of_their_mean_size": 42.9}, "r²SCAN against HSE06": {"on_each_member's_sign": {"agree": 3, "disagree": 0}, "on_each_pair's_order": {"agree": 2, "disagree": 0, "too_close_to_tell": 1}, "mean_difference": -0.01, "mean_absolute_difference_as_percent_of_the_mean_size": 1.6, "mean_absolute_difference_in_changes_between_members_as_percent_of_their_mean_size": 14.3}}}, {"quantity": "the top's height over the separated reactants, with the site neutral, any molecule in the gas and any carrier at the band edge of Si₀.₂₅Ge₀.₇₅, in eV", "methods_and_checks": ["Plane-wave PAW DFT, with waves that fade out about a cutoff of 510 eV and end at 561, the one k-point (¼, ¼, ¼) and 0.01 eV of Gaussian smearing. A learned potential proposed each route, and r²SCAN and HSE06 each relaxed its ends and its elastic band, unless a member's note says otherwise. The other hybrids are single points on HSE06's path, and the other functionals on r²SCAN's. Each member has its own lowest route, so the partner atoms can differ, as well as what the series changes. A route has a start and an end. Each is this route's own local minimum, with the reactants or the products side by side, and their lowest form can lie well under it. Against 10 measured activation energies of H₂'s reaction with dangling bonds and of the H's loss, with zero-point terms, HSE06 was 0.35 eV off on average (16% of their size). That missed our marks, but beat predicting no change between like cases. The others' mean misses were: HISS 0.36 eV (17%), r²SCAN 0.39 eV (18%). At the Si and Ge of a channel, its barriers counted from H₂ in the gas were on average 0.33 eV too low (21%), and its energies to free an H atom 0.48 eV too high (18%). Some of the measured barriers count from H₂ dissolved in the oxide, which could move that first error by 0.1 eV (6%) either way. Those are all in Si, SiGe, SiC or SiO₂, and no other material's, passivant's or step's energy was checked. For SiO₂ on relaxed Si₀.₂₅Ge₀.₇₅(001), the HSE06 barrier for electrons from Si₀.₂₅Ge₀.₇₅ into amorphous SiO₂, as a mean over its interfaces, is 0.81 eV (26%) under one laboratory's measurement. On SiO₂ on relaxed Si₀.₂₅Ge₀.₇₅(001): The alloy's order has two planes of pure Ge and two of half Ge in turn, which a trend with depth will follow."], "members": [{"member": "a dangling bond on Ge, backed by two Ge and one Si, at H112, 0.5 Å into the Si₀.₂₅Ge₀.₇₅ from interface 2, relaxed Si₀.₂₅Ge₀.₇₅(001) under SiO₂", "note": "In r²SCAN another route's end, with the products placed otherwise, lies 0.10 eV under this one's, so the barrier from there is that much higher.", "HSE06": 2.64, "HISS": 2.72, "r²SCAN": 2.74}, {"member": "a dangling bond on Ge, backed by two Si and one Ge, at H107, 1.4 Å into the Si₀.₂₅Ge₀.₇₅ from interface 1, relaxed Si₀.₂₅Ge₀.₇₅(001) under SiO₂", "HSE06": 2.25, "HISS": 2.33, "r²SCAN": 2.36}], "agreement": {"margin": 0.05, "all methods": {"on_each_member's_sign": {"agree": 2, "disagree": 0}, "on_each_pair's_order": {"agree": 1, "disagree": 0}}, "HISS against HSE06": {"on_each_member's_sign": {"agree": 2, "disagree": 0}, "on_each_pair's_order": {"agree": 1, "disagree": 0}, "mean_difference": 0.08, "mean_absolute_difference_as_percent_of_the_mean_size": 3.3, "mean_absolute_difference_in_changes_between_members_as_percent_of_their_mean_size": 0.0}, "r²SCAN against HSE06": {"on_each_member's_sign": {"agree": 2, "disagree": 0}, "on_each_pair's_order": {"agree": 1, "disagree": 0}, "mean_difference": 0.105, "mean_absolute_difference_as_percent_of_the_mean_size": 4.3, "mean_absolute_difference_in_changes_between_members_as_percent_of_their_mean_size": 2.6}}}]}